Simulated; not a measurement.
{"formula": "CsYCr2O8", "space_group": "P-3m1", "property": "band gap", "method": {"name": "HSE06, without phonons or spin–orbit coupling, but for the values that name the coupling", "program": "dft", "known_error": "We have no test on chromates, and in our tests on 35 oxides of other early transition metals with wide gaps, HSE06 lay 1.0 eV above the measured edge of absorption on average."}, "notes": ["The chromate ion also absorbs light below this gap, by an excitation within the ion, so the gap is no edge of absorption."], "structure": {"cell": {"a": 5.756, "c": 8.248}, "sites": [["Cs", "1a", 0, 0, 0], ["Y", "1b", 0, 0, 0.5], ["Cr", "2d", "1/3", "2/3", 0.2674], ["O", "2d", "1/3", "2/3", 0.0738], ["O", "6i", 0.1767, 0.8233, 0.3326]], "relaxed_in": "r²SCAN", "starting_structure": "a calculated one from the Alexandria database"}, "values": {"band_gap_eV": 4.0, "gap_type": "direct", "valence_top_at": "Γ", "conduction_bottom_at": "Γ", "least_direct_gap_eV": 4.0, "band_gap_with_spin_orbit_eV": 3.99}, "ground_state": {"method": "r²SCAN", "program": "dft", "energy_above_hull_meV_per_atom": 0, "band_gap_eV": 2.92, "magnetic_order": "none"}, "notes_on_the_results": {"notes": ["The gap with spin–orbit coupling is HSE06's, less the 0.01 eV that the coupling takes from the gap in r²SCAN on this structure."]}, "run_times": {"this_property": ["HSE06 single point with band energies (12 atoms, 48 k-points, bands at 5 k-points): 28 s on 16 vCPUs (Intel Xeon).", "r²SCAN+SOC single point with band energies (12 atoms, 48 k-points, with a search for the band edges over many further k-points): 12 s on 16 vCPUs (Intel Xeon).", "Together these used 11 vCPU-minutes.", "Of these, the runs added for a study of the band edges with spin–orbit coupling (methods run: r²SCAN+SOC) used 3.2 vCPU-minutes.", "A calculation may also rest on runs that weren't added for it."]}}